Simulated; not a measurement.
{"formula": "AgGaTeS", "space_group": "Cc", "property": "electronic permittivity and Born charges", "method": {"name": "HSE06 perturbation theory, with the ions held, on the structure from r²SCAN+rVV10", "program": "dft", "known_error": "In our tests of HSE06 on 19 crystals without moments, the electronic permittivity was typically 2% from the measured one, and at worst 35% too low."}, "notes": ["Those differ slightly, which adds to the error of any difference between the runs, and can by itself fail a check.", "The indices and the reflectance, at normal incidence, hold well below the gap and above the vibrations, and the polarisability is by Clausius and Mossotti's relation. A single permittivity is a mean over directions, and the single index and the reflectance follow from the mean electronic permittivity. The principal indices are listed lowest first, and the birefringence is their spread.", "Tensors have x along a and y in the plane of a and b, and a Born tensor is that of the atom at its site's listed position, with a row for each direction of the field.", "The structure's stability wasn't tested in HSE06.", "The values leave out spin–orbit coupling.", "The remaining notes are on the crystal's structure and ground state.", "r²SCAN+rVV10 puts Cu's and Ag's filled d levels too high, so such a compound's gap is typically 0.6 to 1.1 eV too narrow, and can close."], "caution": "Some of these results are doubtful; see the notes after them.", "structure": {"cell": {"a": 8.519, "b": 8.545, "c": 6.87, "beta": 125.84}, "sites": [["Ag", "4a", 0, 0.152, 0], ["Ga", "4a", 0.0377, 0.3894, 0.5004], ["Te", "4a", 0.1611, 0.1314, 0.7473], ["S", "4a", 0.1377, 0.3969, 0.253]], "relaxed_in": "r²SCAN+rVV10", "starting_structure": "a calculated one, made by putting other elements into a structure from the Materials Project or the Crystallography Open Database and relaxing it with the learned potential PET-OMat"}, "values": {"electronic_permittivity": 7.3, "refractive_index": 2.7, "principal_refractive_indices": [2.654, 2.711, 2.742], "birefringence": 0.089, "reflectance_below_the_gap": 0.211, "electronic_polarisability_Å3_per_formula_unit": 16.4, "electronic_permittivity_tensor": [[7.31, 0, 0.24], [0, 7.35, 0], [0.24, 0, 7.25]], "born_charges_e": [{"site": "Ag", "mean": 1.11, "tensor": [[1.22, 0.03, 0.05], [-0.08, 1.2, 0], [0.03, -0.01, 0.91]]}, {"site": "Ga", "mean": 2.75, "tensor": [[2.68, -0.31, 0.01], [0.31, 2.73, 0], [0.12, -0.06, 2.84]]}, {"site": "Te", "mean": -1.5, "tensor": [[-1.59, 0.22, -0.52], [0.19, -1.58, 0.28], [-0.5, 0.18, -1.34]]}, {"site": "S", "mean": -2.35, "tensor": [[-2.31, -0.13, 0.45], [-0.33, -2.34, 0.7], [0.35, 0.63, -2.41]]}]}, "ground_state": {"method": "r²SCAN+rVV10", "program": "dft", "energy_above_hull_meV_per_atom": 27, "magnetic_order": "none"}, "notes_on_the_results": {"notes": ["Where the gap without exact exchange is narrow or closed, as it is here, HSE06's electronic permittivity can be far off."]}, "run_times": {"this_property": ["HSE06 single point (8 atoms, 45 k-points): 23 s on 16 vCPUs (AMD EPYC).", "HSE06 DFPT permittivity and Born charges with their ground state (8 atoms, 45 k-points): 15 min on 16 vCPUs (AMD EPYC).", "HSE06 DFPT permittivity and Born charges with their ground state (8 atoms, 160 k-points, 288-point k-mesh for the field's response in a reduced basis, 1,152-point k-mesh for the sum of the electric susceptibility, 2×2×2 k-mesh for the exact exchange in that response): 52 min on 32 vCPUs (Intel Xeon).", "r²SCAN DFPT permittivity and Born charges with their ground state (8 atoms, 45 k-points): 56 s on 16 vCPUs (AMD EPYC).", "r²SCAN DFPT permittivity and Born charges with their ground state (8 atoms, 5×5×5 k-mesh, 648-point k-mesh for the density and further k-points of its own for the field's response): 2.4 min on 16 vCPUs (AMD EPYC).", "Together these used 33 vCPU-hours."]}}